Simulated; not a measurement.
{"formula": "CaMnB4", "space_group": "Pbam", "property": "orbital make-up of the electronic states", "method": {"name": "r²SCAN, with Löwdin's projections of the states", "program": "our DFT code", "known_error": "In our tests on 61 crystals, our DFT code and VASP agreed within 0.05 eV on a centre and 1 point on a share nine times in ten, but another choice of orbitals often changes a share by 10 to 60% of itself, and typically moves a centre by 0.1 eV, or by 0.3 for an early metal's d and 0.7 for a metal's p."}, "notes": ["Our DFT code projects the states on free atoms' orbitals, made orthogonal by Löwdin's method, and our own script averages over energy, so counts and shares are approximate.", "A shell's centre is the mean energy of the middle 80% of its filled states, over all its element's atoms, and its marks are the means around their 10% and 90% points. Its count includes its share of the bonds, so a formally empty shell has one too.", "Energies are from the Fermi level, and states are counted down to −12 eV, or −17 for B 2p. A shell may have gaps between its marks, so its centre is a mean and needn't be a level. Weight in a distant band can pull a mark far out, and the centre too.", "Densities of states are of both spins, and are converged to about 5%, except beside narrow peaks and in dips. Those at the Fermi level are averaged over about 0.1 eV, so beside a steep edge they take in its tail.", "The rest of the states lies in shells that aren't named, such as most elements' outer s, or in no orbital, as between the atoms. Most metals' empty p shells aren't projected on, so their neighbours' counts and shares take in part of that weight.", "The empty d shell of Ca is projected on for the shares, and not for the counts.", "The d shell of Ca is wide enough to take in part of the neighbours' states, so its weight at the Fermi level can be too high.", "The remaining notes are on the crystal's structure and ground state.", "r²SCAN can give a metal moments that are too large, or that the real one lacks, and can choose the wrong order."], "structure": {"cell": {"a": 5.965, "b": 11.544, "c": 3.368}, "sites": [["Ca", "4g", 0.1243, 0.1515, 0], ["Mn", "4g", 0.1291, 0.4149, 0], ["B", "4h", 0.0257, 0.69, 0.5], ["B", "4h", 0.1128, 0.5463, 0.5], ["B", "4h", 0.1389, 0.9682, 0.5], ["B", "4h", 0.2194, 0.8164, 0.5]], "relaxed_in": "r²SCAN", "starting_structure": "a calculated one from the Alexandria database"}, "values": {"filled_shells": {"Mn 3d": {"electrons_per_atom": 5.6, "centre_eV": -3.1, "lower_mark_eV": -5.9, "upper_mark_eV": -1.3}, "B 2p": {"electrons_per_atom": 2.7, "centre_eV": -4.27, "lower_mark_eV": -9.2, "upper_mark_eV": -1.7}}, "states_at_the_fermi_level_per_eV_per_atom": 0.14, "mean_states_per_eV_per_atom_in_ranges_from_the_fermi_level": {"−1.5 to 0 eV": 0.16, "−0.3 to 0 eV": 0.13, "0 to 0.3 eV": 0.2, "0 to 1.5 eV": 0.41}, "shares_at_the_fermi_level_percent": {"Mn 3d": 58, "B 2p": 25, "Ca 3d": 11, "the rest": 6}, "states_at_the_fermi_level_per_eV_per_atom_of_its_element": {"Ca 3d": 0.091, "Mn 3d": 0.49, "B 2p": 0.051}}, "ground_state": {"method": "r²SCAN", "program": "our DFT code", "energy_above_hull_meV_per_atom": 10, "magnetic_order": "antiferromagnetic"}, "notes_on_the_results": {"notes": ["Within 1.5 eV of the Fermi level the density of states, per eV and atom and averaged over about 0.1 eV, is highest (0.70) at +1.00 eV. It stays above half of that from +0.33 to +1.23 eV. Within 1.5 eV of the Fermi level it is lowest (0.060) at −0.65 eV."]}, "run_times": {"this_property": ["Our DFT code, r²SCAN single point with density of states, 2 runs (24 atoms, 198 k-points, 1,320-point k-mesh for the density of states, spin-polarised): 3.0 to 3.9 min each on 16 vCPUs.", "Of these, the runs added for the analysis of the shells (methods run: r²SCAN) used 49 vCPU-minutes.", "Of these, the runs added for the analysis of the Fermi level (methods run: r²SCAN) used 62 vCPU-minutes.", "A calculation may also rest on runs that weren't added for it."]}}